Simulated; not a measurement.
{"formula": "FeTiO3", "space_group": "Cc", "property": "effective masses", "method": {"name": "r²SCAN+U without spin–orbit coupling or phonons, as the bare bands' conductivity masses, averaged over each edge's carriers at 300 K", "program": "The DFT code and BoltzTraP2 26.3.1"}, "notes": ["A carrier's mass is the harmonic mean over directions.", "The distance to the next band is the least at one k-point, among the states within 0.1 eV of the edge.", "The moments are held in their order, which a real crystal may have lost at 300 K. Another order, even of nearly the same energy, can halve or double a heavy mass.", "These masses can depend strongly on the U, and with the same U two codes differed by a quarter in one of our tests. Real carriers in such a crystal may hop as small polarons, which are left out.", "Coordinates of k are in the reciprocal axes of the conventional cell.", "The remaining notes are on the crystal's structure and ground state.", "The measured crystal that matches it was made under high pressure, and may be only metastable at normal pressure.", "A real form can lie above another if it is made at high pressure or temperature. DFT can also misrank two forms, as r²SCAN puts rutile above anatase, and hcp Co above bcc.", "In our tests on oxides, the gap in r²SCAN with a U missed measured ones by 0.5 eV on average, and was about as often too wide as too narrow.", "r²SCAN+U can choose the wrong magnetic order, or give one to a crystal that really has none.", "With a U, an order of the d orbitals can distort a crystal far more than it really does."], "caution": "Some of these results are doubtful; see the notes after them.", "structure": {"cell": {"a": 8.855, "b": 5.16, "c": 5.444, "beta": 122.16}, "sites": [["Fe", "4a", 0, 0.2461, 0], ["Ti", "4a", 0.2087, 0.2448, 0.6403], ["O", "4a", 0.1236, 0.4367, 0.833], ["O", "4a", 0.2498, 0.0687, 0.3311], ["O", "4a", 0.4432, 0.3692, 0.8179]], "relaxed_in": "r²SCAN+U (U = 2.5 eV on Fe and 1.4 eV on Ti)", "starting_structure": "a measured one from the Crystallography Open Database"}, "values": {"electron_mass_mₑ": 3.2, "electron_masses_by_direction_mₑ": {"at 11° from a": 2.8, "at 11° from the normal to the ab plane": 3.1, "along b": 3.9}, "electron_density_of_states_mass_mₑ": 6.5, "effective_density_of_conduction_states_at_300_K_per_cm3": 4.2e+20, "conduction_bottom_at": "near k = (0.98, 0.39, −0.33)", "distance_to_the_next_conduction_band_of_its_spin_eV": 0.03, "hole_mass_mₑ": 24, "hole_masses_by_direction_mₑ": {"at 19° from the normal to the bc plane": 14, "along b": 32, "at 19° from c": 37}, "hole_density_of_states_mass_mₑ": 33, "effective_density_of_valence_states_at_300_K_per_cm3": 4.8e+21, "valence_top_at": "near k = (0.26, 0.14, −0.55)", "distance_to_the_next_valence_band_of_its_spin_eV": 1.13}, "ground_state": {"method": "r²SCAN+U", "program": "dft", "energy_above_hull_meV_per_atom": 25, "magnetic_order": "antiferromagnetic"}, "notes_on_the_results": {"notes": ["The conduction band comes within 0.02 eV of its bottom at a point near k = (0.95, 0.4, −0.32) too.", "The valence band comes within 0.02 eV of its top at a point near k = (0.29, 0.13, −0.58) too.", "HSE06 puts the valence top at zone-boundary point k = (0, 0, 0.5), so the holes' masses may differ from these.", "The remaining notes are on the crystal's structure and ground state.", "The crystal's relaxation began in space group R3c with 10 atoms in the primitive cell, and didn't keep that symmetry.", "The crystal lies 25 meV per atom above another structure of this formula, one from the Materials Project in space group P-1."], "on_the_method": {"known_error": "We have no test on magnets or on bands as narrow as its electrons' and holes', whose masses depend strongly on the functional and the U, and whose real carriers often hop as small polarons."}}, "run_times": {"this_property": ["r²SCAN+U single point with band energies, 6 runs (10 atoms, 392 k-points, spin-polarised): from 15 s (bands at 2 k-points) to 38 s (bands at 320 k-points) on 16 vCPUs (AMD EPYC), summing to 3.1 min.", "BoltzTraP2, band interpolation and Boltzmann transport (10 atoms, 8 bands, 787 irreducible k-points): 19 s on 4 vCPUs (AMD EPYC).", "Together these used 50 vCPU-minutes."]}}